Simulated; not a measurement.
{"material": "amorphous SiO₂/largely crystalline HfO₂ with an oxide layer of Tm, at 3.6×10¹⁴ cations/cm²", "family": "thinner and thicker dipole layers between amorphous silica and largely crystalline hafnia", "design": {"dopant": "Tm", "codopant": null, "share": 50, "cations": 4}, "added_cations_1e14_per_cm2": {"Tm": 3.63}, "method": "Learned potentials made this structure. NEP89 quenched the two films, and PET-MAD relaxed them, and then, with every mass set to 25 u, melted the middle of the stack at 5000 K, held it at 3200 K for 4.5 ps, cooled it to 1400 K in 9 ps and then to 100 K, and relaxed it. r²SCAN in our DFT code at 500 eV (PAW, Γ point, dipole correction) then relaxed it for up to 12 steps, towards 0.12 eV/Å. Atoms tagged 0 stayed where the potentials put them, and those tagged 2 moved as one body. The undoped stacks' and crystalline oxides' values were calculated beforehand in our DFT code, with the same PAW files. A threshold shift is the vacuum step of a blank, which is the same stack with a layer of HfO₂, less this stack's. The learned potential is poor for open 4f shells, so it melted Lu in place of Tm, and only the DFT relaxation tells the two apart. There Tm is trivalent, with its 4f electrons held in the core, so their levels are left out of the gap. The blank's layer has as many cations as this one. What HSE06 adds to the blank is taken from a blank with eight. No cell was tested for whether bonds still join the silica to the hafnia.", "check_against_measurements": "At this dose the method failed its check. With La, Al and Y, mean shifts from the blank were 0.165 V off, where predicting no shift gives 0.166, though the three came out in the measured order. From the stack with no layer, which wasn't the check's zero, they were 0.05 V off. The measured values were interpolated or scaled from other doses, and the other elements and quantities are unchecked at this one. No measured shift was compared for Tm.", "limits": "There is no silicon channel, gate metal or fixed charge, and the layer was put at the interface by hand. The potentials have no explicit long-range electrostatics. PET-MAD's energies favour large dipoles more than r²SCAN's do, so it probably exaggerates differences between layers. The slab's free faces can set its gap. The melt's height is fixed by an assumed volume for each oxide, which the added thickness mostly repeats.", "note": "This is one small glass. Its step scatters from glass to glass by 0.6 to 1.2 V, depending on the layer, so only the mean of many is a prediction. A state's shares are as our DFT code divides it among the atoms, and another division would give other shares.", "caution": "Some of these results are doubtful; see the notes after them.", "zero_of_the_shifts": "The blank only adds HfO₂ to HfO₂, which should shift nothing, yet its vacuum step lies 0.21 ± 0.05 V from that of the stack with no layer, for an unknown cause. So the zero of these shifts is unsure by about that much, and those from the blank were mostly more negative than the measured ones. This layer's mean shift is negative from the blank and positive from the stack with no layer, so the calculation doesn't show which way it moves a threshold.", "threshold_shift_of_all_cells_V": {"mean": -0.012, "standard_error": 0.068, "cells": 128, "mean_from_the_stack_with_no_layer": 0.201}, "r2SCAN": {"vacuum_step_hafnia_less_silica_eV": -0.54, "slab_gap_eV": 4.205, "highest_filled_state_shares": {"Si": 0.0, "O": 0.95, "Hf": 0.04, "Tm": 0.01}, "lowest_empty_state_shares": {"Si": 0.0, "O": 0.41, "Hf": 0.58, "Tm": 0.0}, "threshold_shift_V": -1.203, "largest_force_left_eV_per_angstrom": 0.053, "dopants": {"Tm": {"effective_coordination_number": 5.0, "oxygen_bond_angstrom": 2.215, "share_of_its_oxygens_on_Si": 0.26, "share_of_its_oxygens_on_Hf": 0.79}}, "Si_O_Si_bridges": 42, "oxygens_on_one_Si": 12, "O_O_bonds": 0}, "structure_from_the_learned_potentials": {"cell_angstrom": [10.5, 10.5, 28.0], "elements": "Si O O O O O O Si O Si O O Si O Si Si O O O O O O O Si O Si Si Si O Si O O Si O Si O O O Si Si O O O O O O Si Si O O O O O O Si Si O O O O O Si Si O O O O Si O Si O Si O Hf Hf O Hf Hf Hf O O Hf Hf O O Hf Hf O Hf O O O O O O O Hf O Hf Hf O O O Hf O O O O O O Hf O O Hf O O O Hf O O O Hf O O O Hf O Hf O O O O O O O Hf Hf O Hf Hf O O O O O O O Tm O Tm Tm O O Tm", "tags": "0001010101010001011001101010100111000001011010011110001100101100101111101222212122212212112121222111122122112211111112222221122111212121122121111111111111", "positions_angstrom": [[4.192, 7.309, 6.37], [10.113, 2.678, 7.046], [5.676, 0.878, 5.248], [4.745, 5.742, 14.435], [7.445, 2.252, 6.753], [7.558, 8.357, 15.207], [2.158, 2.069, 6.524], [7.474, 8.897, 13.684], [2.629, 6.923, 6.142], [0.03, 1.743, 11.254], [1.363, 6.406, 8.47], [3.656, 7.886, 12.515], [7.486, 5.762, 8.704], [6.693, 7.176, 8.591], [5.198, 10.013, 6.067], [8.687, 0.272, 9.842], [8.448, 8.192, 6.503], [7.828, 4.97, 10.078], [10.297, 5.624, 10.648], [10.499, 6.681, 6.103], [5.989, 3.708, 5.38], [3.888, 3.15, 10.117], [1.499, 7.382, 11.13], [3.377, 1.341, 7.32], [9.26, 4.98, 17.158], [1.363, 6.176, 6.843], [8.03, 1.095, 12.61], [5.959, 2.256, 6.13], [4.533, 4.722, 12.061], [1.162, 3.162, 7.206], [6.44, 9.789, 7.088], [3.655, 3.386, 14.123], [1.247, 6.155, 10.084], [10.229, 0.379, 10.41], [8.837, 1.728, 7.351], [5.156, 6.067, 6.01], [8.263, 9.516, 8.906], [6.666, 4.734, 7.75], [5.213, 7.354, 9.208], [4.34, 10.009, 16.075], [4.788, 8.552, 5.464], [4.839, 5.816, 9.718], [5.112, 8.42, 10.427], [4.737, 2.256, 7.23], [7.746, 0.432, 11.15], [1.644, 3.34, 8.762], [6.424, 5.077, 6.156], [3.771, 4.888, 13.5], [1.123, 9.725, 18.994], [9.988, 6.669, 15.219], [9.842, 3.071, 10.634], [8.926, 6.031, 8.021], [8.643, 1.626, 8.958], [3.774, 10.405, 6.736], [3.977, 4.736, 10.556], [9.133, 4.494, 10.932], [4.245, 7.67, 7.968], [7.83, 5.786, 5.656], [4.072, 10.447, 12.077], [1.404, 4.589, 6.52], [2.418, 5.133, 10.491], [2.184, 7.295, 12.641], [8.938, 6.659, 6.51], [8.978, 0.225, 6.738], [9.707, 1.503, 12.683], [2.813, 1.052, 8.817], [8.755, 4.578, 12.488], [2.511, 2.364, 9.748], [1.672, 1.981, 11.154], [4.731, 8.992, 11.967], [6.032, 8.909, 12.938], [8.029, 9.513, 7.296], [2.525, 2.717, 17.857], [9.611, 1.56, 22.325], [4.363, 9.393, 21.224], [0.865, 7.954, 22.749], [6.112, 1.558, 22.326], [8.352, 3.09, 17.26], [9.611, 6.809, 22.324], [4.104, 6.848, 18.312], [2.613, 8.276, 20.932], [7.861, 9.396, 21.228], [2.613, 6.806, 22.321], [4.463, 4.342, 19.112], [0.859, 5.513, 22.691], [0.862, 4.142, 21.223], [9.931, 6.074, 18.698], [7.857, 5.516, 22.698], [2.924, 0.969, 18.669], [2.276, 7.616, 16.544], [7.863, 2.708, 22.752], [7.821, 9.488, 19.134], [6.113, 3.028, 20.936], [10.193, 9.962, 15.926], [7.864, 7.957, 22.752], [4.362, 7.954, 22.75], [7.861, 4.146, 21.226], [7.734, 1.329, 18.026], [8.154, 6.819, 16.331], [4.271, 6.752, 16.085], [9.816, 7.83, 17.398], [2.612, 3.026, 20.931], [4.36, 2.705, 22.75], [2.648, 8.312, 18.448], [7.857, 0.267, 22.7], [9.6, 0.307, 20.741], [4.212, 9.589, 19.196], [7.98, 10.498, 13.799], [0.865, 2.704, 22.749], [2.608, 0.302, 20.739], [2.611, 4.955, 18.511], [0.739, 4.391, 19.131], [4.752, 1.579, 18.245], [7.4, 3.825, 14.273], [1.369, 6.768, 18.786], [4.22, 8.629, 15.268], [7.086, 2.342, 12.905], [0.863, 9.392, 21.224], [9.611, 8.281, 20.936], [6.108, 0.306, 20.74], [0.859, 0.264, 22.693], [4.362, 4.144, 21.223], [2.609, 5.552, 20.739], [10.058, 1.804, 17.109], [7.483, 4.067, 18.928], [6.112, 6.806, 22.325], [6.106, 5.555, 20.738], [6.179, 5.612, 18.672], [1.104, 7.959, 13.647], [2.98, 10.134, 17.09], [4.363, 0.263, 22.696], [4.279, 0.939, 15.269], [6.113, 8.279, 20.937], [1.459, 1.366, 14.385], [9.6, 5.556, 20.739], [10.23, 1.29, 15.163], [6.234, 0.155, 18.597], [9.612, 3.03, 20.936], [2.612, 1.557, 22.323], [0.594, 8.178, 15.691], [4.362, 5.512, 22.694], [8.492, 8.108, 12.725], [7.83, 5.699, 14.593], [6.531, 3.385, 16.09], [5.72, 9.871, 16.888], [7.879, 6.684, 18.572], [6.132, 6.265, 16.738], [9.572, 10.295, 18.198], [8.895, 2.897, 15.115], [4.274, 2.956, 16.443], [9.511, 6.458, 13.237], [2.368, 5.736, 13.212], [3.303, 4.96, 16.605], [3.294, 1.365, 13.442]]}, "structure_after_r2SCAN": {"cell_angstrom": [10.5, 10.5, 28.0], "elements": "Si O O O O O O Si O Si O O Si O Si Si O O O O O O O Si O Si Si Si O Si O O Si O Si O O O Si Si O O O O O O Si Si O O O O O O Si Si O O O O O Si Si O O O O Si O Si O Si O Hf Hf O Hf Hf Hf O O Hf Hf O O Hf Hf O Hf O O O O O O O Hf O Hf Hf O O O Hf O O O O O O Hf O O Hf O O O Hf O O O Hf O O O Hf O Hf O O O O O O O Hf Hf O Hf Hf O O O O O O O Tm O Tm Tm O O Tm", "tags": "0001010101010001011001101010100111000001011010011110001100101100101111101222212122212212112121222111122122112211111112222221122111212121122121111111111111", "positions_angstrom": [[4.192, 7.309, 6.37], [10.113, 2.678, 7.046], [5.676, 0.878, 5.248], [5.019, 5.897, 14.256], [7.445, 2.252, 6.753], [7.738, 8.507, 15.082], [2.158, 2.069, 6.524], [7.639, 9.05, 13.571], [2.629, 6.923, 6.142], [0.069, 1.789, 11.2], [1.363, 6.406, 8.47], [3.819, 8.007, 12.417], [7.486, 5.762, 8.704], [6.693, 7.176, 8.591], [5.198, 10.013, 6.067], [8.702, 0.277, 9.845], [8.448, 8.192, 6.503], [7.855, 4.977, 10.071], [10.326, 5.719, 10.622], [10.499, 6.681, 6.103], [5.989, 3.708, 5.38], [3.919, 3.147, 10.074], [1.631, 7.418, 11.067], [3.377, 1.341, 7.32], [9.543, 5.195, 16.955], [1.363, 6.176, 6.843], [8.06, 1.247, 12.572], [5.959, 2.256, 6.13], [4.598, 4.731, 11.988], [1.162, 3.162, 7.206], [6.44, 9.789, 7.088], [3.812, 3.566, 14.117], [1.301, 6.176, 10.077], [10.258, 0.41, 10.379], [8.837, 1.728, 7.351], [5.156, 6.067, 6.01], [8.263, 9.516, 8.906], [6.666, 4.734, 7.75], [5.213, 7.354, 9.208], [4.615, 10.213, 15.875], [4.788, 8.552, 5.464], [4.805, 5.828, 9.677], [5.19, 8.49, 10.341], [4.737, 2.256, 7.23], [7.772, 0.52, 11.139], [1.644, 3.34, 8.762], [6.424, 5.077, 6.156], [3.94, 5.036, 13.452], [1.427, 9.944, 18.79], [10.219, 6.898, 15.04], [9.919, 3.131, 10.551], [8.926, 6.031, 8.021], [8.643, 1.626, 8.958], [3.774, 10.405, 6.736], [3.98, 4.73, 10.518], [9.2, 4.539, 10.885], [4.245, 7.67, 7.968], [7.83, 5.786, 5.656], [4.287, 10.572, 11.959], [1.404, 4.589, 6.52], [2.407, 5.088, 10.502], [2.353, 7.435, 12.565], [8.938, 6.659, 6.51], [8.978, 0.225, 6.738], [9.751, 1.61, 12.627], [2.813, 1.052, 8.817], [8.884, 4.648, 12.44], [2.531, 2.372, 9.73], [1.712, 2.004, 11.13], [4.898, 9.099, 11.875], [6.223, 8.949, 12.784], [8.029, 9.513, 7.296], [2.799, 2.912, 17.682], [9.909, 1.774, 22.118], [4.661, 9.608, 21.017], [1.162, 8.169, 22.542], [6.41, 1.773, 22.119], [8.631, 3.3, 17.098], [9.909, 7.024, 22.117], [4.386, 7.067, 18.104], [2.911, 8.491, 20.725], [8.159, 9.611, 21.021], [2.911, 7.02, 22.114], [4.753, 4.542, 18.888], [1.157, 5.728, 22.484], [1.16, 4.357, 21.016], [10.22, 6.278, 18.51], [8.155, 5.73, 22.491], [3.188, 1.159, 18.483], [2.532, 7.836, 16.338], [8.161, 2.923, 22.544], [8.102, 9.691, 18.93], [6.41, 3.243, 20.729], [10.407, 10.183, 15.738], [8.161, 8.172, 22.545], [4.66, 8.169, 22.543], [8.159, 4.36, 21.019], [8.02, 1.525, 17.823], [8.414, 7.004, 16.186], [4.542, 6.953, 15.909], [10.091, 8.049, 17.237], [2.91, 3.241, 20.724], [4.658, 2.92, 22.543], [2.938, 8.519, 18.245], [8.155, 0.481, 22.493], [9.898, 0.521, 20.534], [4.51, 9.788, 18.99], [7.984, 10.672, 13.76], [1.163, 2.919, 22.542], [2.906, 0.516, 20.532], [2.88, 5.166, 18.322], [1.008, 4.594, 18.922], [5.024, 1.769, 18.075], [7.552, 4.032, 14.163], [1.661, 6.968, 18.582], [4.509, 8.822, 15.084], [7.15, 2.526, 12.82], [1.161, 9.607, 21.016], [9.909, 8.495, 20.729], [6.405, 0.52, 20.533], [1.157, 0.478, 22.486], [4.66, 4.358, 21.016], [2.907, 5.766, 20.532], [10.349, 2.042, 16.937], [7.809, 4.274, 18.766], [6.41, 7.021, 22.118], [6.404, 5.77, 20.531], [6.459, 5.794, 18.476], [1.317, 8.206, 13.512], [3.266, 10.33, 16.893], [4.661, 0.478, 22.489], [4.526, 1.141, 15.076], [6.411, 8.494, 20.73], [1.647, 1.536, 14.166], [9.898, 5.77, 20.532], [10.446, 1.514, 15.004], [6.514, 0.358, 18.391], [9.91, 3.245, 20.729], [2.91, 1.771, 22.116], [0.823, 8.399, 15.536], [4.66, 5.727, 22.488], [8.732, 8.346, 12.623], [8.063, 5.888, 14.44], [6.762, 3.635, 16.016], [6.008, 10.111, 16.668], [8.159, 6.867, 18.377], [6.391, 6.451, 16.558], [9.846, 10.514, 18.016], [9.06, 3.072, 14.958], [4.536, 3.159, 16.32], [9.679, 6.616, 13.082], [2.545, 5.902, 13.193], [3.553, 5.185, 16.42], [3.507, 1.572, 13.271]]}, "notes_on_the_results": {"known_limit": "Where our DFT code holds a lanthanide's 4f shell in the core, it uses pslibrary's PAW files with an added f projector. That projector was set by agreement with VASP, so a repeat in VASP isn't wholly independent. "}, "run_times": ["melt and quench of 2 cells with the learned potential PET-MAD, 64 runs (154 atoms): 1,906 to 5,126 s each on 4 vCPUs (AMD EPYC, Intel Xeon).", "r²SCAN relaxation in our DFT code, 128 runs (154 atoms): 114 to 823 s each on 16 vCPUs (AMD EPYC, Intel Xeon).", "HSE06 single point in our DFT code, 4 runs (154 atoms): 477 to 564 s each on 16 vCPUs (AMD EPYC)."]}